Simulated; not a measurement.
{"formula": "GaSb", "space_group": "P6_3mc", "property": "point defect", "of": {"defect": "Sn on Ga's site"}, "method": {"name": "HSE06 supercell at one k-point, with the atoms held where r²SCAN+rVV10 left them after a search in PBEsol, and corrected for its size", "program": "VASP 6.6.1, with our DFT code for the band gap and the permittivities, and pydefect 0.10.1 for the correction"}, "notes": ["Charges from +1 to −1 were calculated, in a supercell of 48 atoms whose images lie 11.2 Å apart. There, at one mean-value k-point, away from Γ, VASP relaxed twelve defect structures with PBEsol, and then, with r²SCAN+rVV10, the best at each charge that the defect held. A relaxation stops, often at its first step in the second functional, once it is predicted to gain under 4 meV more in the first or 8 meV in the second, and that gain is counted. One that runs out of steps may have up to 50 meV left. The size correction (after Kumagai and Oba) uses a static permittivity of 14.8 to 15.3 by axis. Across a direct gap of only 0.45 eV that permittivity may be too large, and so the correction too small.", "Only the nearest neighbours are listed, so longer bonds may be left out.", "A shallow level's depth isn't the hybrid's own, since the model takes its mass and permittivity from the study in r²SCAN.", "The remaining notes are on the crystal's structure and ground state.", "The ground state's two gaps alone don't show whether spin–orbit coupling has inverted the bands.", "With spin–orbit coupling a gap in r²SCAN+rVV10 is usually too narrow, unless the bands are inverted, so it needn't be nearer the real one than the gap without."], "caution": "The crystal's structure or ground state is in some doubt; see the notes after the results.", "structure": {"cell": {"a": 4.301, "c": 7.094}, "sites": [["Ga", "2b", "1/3", "2/3", 0], ["Sb", "2b", "1/3", "2/3", 0.3737]], "relaxed_in": "r²SCAN+rVV10", "starting_structure": "a calculated one from the Materials Project"}, "values": {"host_band_gap_eV": 0.74, "stable_charges": [1, 0], "transition_levels": [{"charges": "+1/0", "above_valence_band_eV": 0.74, "below_conduction_band_eV": 0.0, "kind": "shallow donor"}]}, "ground_state": {"method": "r²SCAN+rVV10", "program": "our DFT code", "energy_above_hull_meV_per_atom": 12, "magnetic_order": "none"}, "notes_on_the_results": {"notes": ["VASP then ran HSE06 on three of the defect's structures and on the perfect cell, with the atoms held. Those are the states that were stable in r²SCAN or might become so, and the hybrid hasn't tested any other charge. The valence-band top is the perfect cell's highest level, moved by r²SCAN's step from its k-point to the true top, and the gap of 0.7 eV is HSE06's by our DFT code. These values leave out spin–orbit coupling, which narrows the ground state's gap by 0.23 eV.", "As the Fermi level rises through the gap, the defect's charge goes from +1 to 0. (+1/0) is shallow: no deeper state of its electron was found, and a hydrogen-like model with a calculated band mass of 0.1 free-electron masses binds it by under 0.01 eV. No negative state was found to be stable in the gap (though the crossing (+1/−1) lies only 0.29 eV inside the conduction band).", "Counting from the valence-band top, the study from r²SCAN+rVV10's energies, in the same gap, has (+1/0) shallow, under 0.01 eV from the conduction-band bottom by a hydrogen-like model.", "At a charge of +1, it has 4 Sb at 2.80 Å, where Ga had 4 Sb at 2.64 Å.", "The remaining notes are on the crystal's structure and ground state.", "The crystal lies 12 meV per atom above another structure of this formula, one from the Materials Project in space group F-43m.", "In r²SCAN+rVV10, a gap as narrow as this crystal's is often half the real one, or less."], "on_the_method": {"known_error": "Twenty donors' levels were 0.13 eV from measured ones on average, but the eight deeper than 0.1 eV were 0.3 off and the worst 1.2."}}, "run_times": {"this_property": ["Our DFT code, r²SCAN single point, 2 runs (4 atoms): 6 s (108 k-points) and 9 s (486 k-points) on 4 vCPUs.", "Our DFT code, r²SCAN single point with band energies, 2 runs (4 atoms, 245 k-points): 7 s (bands at 15 k-points) and 12 s (bands at 112 k-points) on 4 vCPUs (Intel Xeon).", "Our DFT code, HSE06 single point with band energies (4 atoms, 196 k-points, bands at 2 k-points): 27 s on 16 vCPUs (AMD EPYC).", "Our DFT code, r²SCAN single point with band energies (4 atoms, 196 k-points, bands at 4 k-points): 6 s on 4 vCPUs (AMD EPYC).", "Our DFT code, r²SCAN DFPT Γ-point phonons, permittivity and Born charges with their ground state (4 atoms, 486 k-points, 1,568-point k-mesh for the density and further k-points of its own for the field's response): 68 s on 16 vCPUs (AMD EPYC).", "pydefect, finite-size charge corrections, 13 runs: 2 to 3 s each on 4 vCPUs (AMD EPYC), summing to 31 s.", "Its runs, timed or not, include those on the perfect crystal, and the semilocal search for the defect's structures."]}}